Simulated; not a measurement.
{"formula": "CsLiPbF6", "space_group": "P312", "property": "Bader charges", "method": {"name": "r²SCAN, with Bader's analysis of the density", "program": "our DFT code", "known_error": "In our tests on over 100 crystals, our DFT code's and VASP's mean charges of an element differed by 0.01 e in the median, and by about 0.3 e at most, in perchlorates, where our DFT code's match a calculation with all the electrons."}, "notes": ["A Bader charge is not an oxidation state: in a salt it's usually smaller, and in an alloy it also counts how the atoms share the space.", "Our own script averages the atoms' charges, and gives any maximum of the density on a bond between two like atoms of a non-metal or metalloid to those atoms.", "The values leave out spin–orbit coupling.", "The remaining notes are on the crystal's structure and ground state.", "The gap of a halide in r²SCAN is typically 25 to 35% too narrow, by our tests."], "structure": {"cell": {"a": 5.495, "c": 6.574}, "sites": [["Cs", "1a", 0, 0, 0], ["Li", "1d", "1/3", "2/3", 0.5], ["Pb", "1f", "2/3", "1/3", 0.5], ["F", "6l", 0.0032, 0.3864, 0.677]], "relaxed_in": "r²SCAN", "starting_structure": "a calculated one from the Alexandria database"}, "values": {"mean_charges_e": {"Cs": 0.95, "Li": 0.92, "Pb": 2.48, "F": -0.73}, "mean_basin_volumes_Å3": {"Cs": 37.3, "Li": 3.0, "Pb": 13.3, "F": 17.2}}, "ground_state": {"method": "r²SCAN", "program": "our DFT code", "energy_above_hull_meV_per_atom": 32, "magnetic_order": "none"}, "notes_on_the_results": {"notes": ["The basins leave out 9% of the cell, where the density is under 0.001 electrons per bohr³."]}, "run_times": {"this_property": ["Our DFT code, r²SCAN single point with Bader charges (9 atoms, 294 k-points): 18 s on 4 vCPUs (Intel Xeon)."]}}